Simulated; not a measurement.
{"formula": "MgSc5Se6", "space_group": "C2/m", "property": "relaxed structure and formation energy", "method": {"name": "r²SCAN", "program": "dft", "known_error": "On compounds other than oxides and halides in our tests, it missed measured formation enthalpies by 0.06 eV per atom and volumes by 1.6% on average. Its competing phases and elements may have used any of our builds. Put on one zero, their energies agreed within 0.13 meV per atom in nine of ten, but about one magnetic run in fifty ended in another state."}, "notes": ["A learned potential took the relaxation's first steps, and DFT finished it. No distortion of lower symmetry was looked for, except any that an order of spins or orbitals brings, so the crystal may be unstable against one.", "The hull is built from a list of measured and predicted phases of these elements, in the same method. Most of those were relaxed by a learned potential and then loosely by DFT, which in a few left the potential's cell as it was.", "In our tests the cohesive energies of 22 transition metals missed by 0.4 eV per atom on average, and a compound carries its elements' errors in proportion.", "The states at the Fermi level are averaged over about 0.1 eV.", "A label such as Sc1 counts that element's sites, in the structure's order.", "Our list of phases has no other structure of this formula, so none was compared."], "values": {"formation_energy_eV_per_atom": -1.718, "energy_above_hull_meV_per_atom": 61, "cohesive_energy_eV_per_atom": 4.8, "band_gap_eV": 0.0, "states_at_fermi_level_per_eV_per_atom": 0.47, "unenhanced_sommerfeld_coefficient_mJ_per_K2_per_mol_of_atoms": 1.12, "density_g_per_cm3": 4.91, "volume_Å3_per_atom": 20.38, "magnetic_order": "none", "dimensions_of_bonding": 3, "is_polar": false, "nearest_neighbours_Å": {"Mg–Se": 2.67, "Sc–Se": 2.72}, "neighbours": {"Mg": "6 Se (2 at 2.67 and 4 at 2.69 Å) [MgSe₆ octahedron]", "Sc1": "6 Se (4 at 2.72 and 2 at 2.79 Å) [ScSe₆ octahedron]", "Sc2": "6 Se at 2.74 Å [ScSe₆ octahedron]", "Sc3": "6 Se (2 at 2.72, 2 at 2.74 and 2 at 2.77 Å) [ScSe₆ octahedron]", "Se1": "1 Mg at 2.67 Å and 5 Sc (4 at 2.74 and 1 at 2.79 Å)", "Se2": "1 Mg at 2.69 Å and 5 Sc (2 at 2.72, 2 at 2.74 and 1 at 2.77 Å)"}, "shortest_distances_of_other_pairs_Å": {"Sc–Sc": 3.85, "Mg–Sc": 3.86}, "lowest_mixture_of_other_formulas": [{"formula": "Sc5Se6", "space_group": "C2/m", "share_of_atoms": 0.917, "formation_energy_eV_per_atom": -1.941, "structure_is_from": "Alexandria"}, {"formula": "Mg", "share_of_atoms": 0.083}], "energy_above_that_mixture_meV_per_atom": 61}, "structure": {"cell": {"a": 6.684, "b": 11.625, "c": 6.678, "beta": 109.5}, "sites": [["Mg", "2a", 0, 0, 0], ["Sc", "2d", 0, 0.5, 0.5], ["Sc", "4g", 0, 0.3325, 0], ["Sc", "4h", 0, 0.1671, 0.5], ["Se", "4i", 0.2449, 0, 0.7554], ["Se", "8j", 0.2465, 0.1636, 0.2482]], "relaxed_in": "r²SCAN", "before_relaxation": {"source": "a calculated one from the Alexandria database", "space_group": "C2/m", "cell": {"a": 6.699, "b": 11.651, "c": 6.716, "beta": 109.41}, "sites": [["Mg", "2a", 0, 0, 0], ["Sc", "2d", 0, 0.5, 0.5], ["Sc", "4g", 0, 0.3321, 0], ["Sc", "4h", 0, 0.168, 0.5], ["Se", "4i", 0.2445, 0, 0.755], ["Se", "8j", 0.2463, 0.1634, 0.248]]}}, "notes_on_the_results": {"notes": ["Through its 6 Se, Mg shares edges with 12 Sc, and corners with 6 Sc. Through their 6 Se, Sc1 and Sc3 each share edges with 2 Mg and 10 Sc, and corners with 2 Mg and 4 Sc (Sc–Se–Sc 178°). Through its 6 Se, Sc2 shares edges with 3 Mg and 9 Sc, and corners with 6 Sc (Sc–Se–Sc 178°).", "The formation energy is relative to hcp Mg, hcp Sc (ferromagnetic in r²SCAN, unlike the real metal; the moments lower that metal by about 40 meV per Sc atom) and trigonal Se.", "No lower state came from starting with parallel or opposed spins."]}, "run_times": {"relaxation_and_ground_state": ["The learned potential PET-MAD, first guess at the structure, which DFT may not use (12 atoms): 9 s on 4 vCPUs (Intel Xeon).", "r²SCAN single point, 2 runs (12 atoms): 16 s (36 k-points, spin-polarised) and 29 s (135 k-points, light settings) on 4 vCPUs (Intel Xeon).", "r²SCAN single point, 9 runs (12 atoms): from 10 s to 30 s (both of those: 135 k-points, spin-polarised, light settings) on 16 vCPUs, summing to 2.7 min.", "r²SCAN relaxation (12 atoms, 180 k-points, 5 steps): 19 s on 16 vCPUs (Intel Xeon).", "r²SCAN single point with band energies (12 atoms, 192 k-points, bands at 269 k-points): 24 s on 16 vCPUs (Intel Xeon).", "Together these used 58 vCPU-minutes."]}}